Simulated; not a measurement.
{"formula": "NaLaSe4", "space_group": "P4/nbm", "property": "band gap", "method": {"name": "HSE06, without phonons or spin–orbit coupling, but for the values that name the coupling", "program": "dft", "known_error": "In our tests on 150 semiconductors to which it gave 1 to 4 eV, HSE06 missed the measured gap by 0.3 eV on average, and was up to about 1 eV too narrow in ionic ones."}, "notes": ["HSE06's band edges were sought on its k-mesh, at points where the ground state's bands lie at or near their edges, and where its own levels pointed to a narrower gap. So a place that symmetry doesn't fix is usually taken from those bands, and is only rough.", "Coordinates of k are in the reciprocal axes of the conventional cell."], "values": {"band_gap_eV": 1.46, "gap_type": "indirect", "valence_top_at": "Γ", "conduction_bottom_at": "near k = (0.27, 0.27, 0)", "least_direct_gap_eV": 2.18, "least_direct_gap_at": "near k = (0.27, 0.27, 0)", "band_gap_with_spin_orbit_eV": 1.45}, "structure": {"origin_choice": 2, "cell": {"a": 6.34, "c": 7.645}, "sites": [["Na", "2a", 0.25, 0.25, 0], ["La", "2b", 0.25, 0.25, 0.5], ["Se", "8m", 0.1165, 0.8835, 0.2552]], "relaxed_in": "r²SCAN+rVV10", "starting_structure": "a calculated one, made by putting other elements into a structure from the Materials Project or the Crystallography Open Database and relaxing it with the learned potential PET-OMat"}, "ground_state": {"method": "r²SCAN+rVV10", "program": "dft", "energy_above_hull_meV_per_atom": 14, "band_gap_eV": 1.02, "magnetic_order": "none"}, "notes_on_the_results": {"notes": ["The gap with spin–orbit coupling is HSE06's, less the 0.01 eV that the coupling takes from the gap in r²SCAN on this structure."]}, "run_times": {"this_property": ["HSE06 single point with band energies (12 atoms, 54 k-points, bands at 7 k-points): 33 s on 16 vCPUs (AMD EPYC).", "r²SCAN single point, 2 runs (12 atoms): 5 s (36 k-points) and 14 s (150 k-points) on 4 vCPUs.", "r²SCAN single point with band energies, 5 runs (12 atoms, 36 k-points): from 8 s (bands at 25 k-points) to 29 s (bands at 43 k-points) on 4 vCPUs, summing to 76 s.", "r²SCAN+SOC single point with band energies (12 atoms, 36 k-points, with a search for the band edges over many further k-points): 16 s on 16 vCPUs (Intel Xeon).", "Together these used 19 vCPU-minutes.", "Of these, the runs added for a study of the band edges with spin–orbit coupling (methods run: r²SCAN, r²SCAN+SOC) used 11 vCPU-minutes.", "A calculation may also rest on runs that weren't added for it."]}}